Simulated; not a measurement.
{"formula": "MnGe3I8", "space_group": "R-3m", "property": "magnetocrystalline anisotropy and orbital moments", "method": {"name": "r²SCAN with spin–orbit coupling, in the projected form, by second variation", "program": "dft", "known_error": "On insulators with first-row d³ or high-spin d⁵ ions in our tests, it missed the measured anisotropy by up to 0.35 meV per magnetic atom. On eight of those in the DFT code, second variation missed by up to 0.13 meV, which was half of that crystal's measured value, and gave the wrong sign for one with a tiny anisotropy. r²SCAN has no unique form for spins that can tilt. On 60 random magnets with small cells, in the DFT code but with older PAW data and coarser k-meshes, the spin–orbit part in its multicollinear form, which we trust less, differed from the projected form's by a median of 21%, and had the other sign for 6. In the projected form, second variation came within 10% of self-consistent runs for 56 of the 58 of those that had both."}, "notes": ["Spin–orbit coupling is added to the collinear state by second variation. In r²SCAN the spin moments within atomic spheres are Mn ±4.56 μB. This calculation leaves out the U, so its moments and gap differ from the ground state's. Without spin–orbit coupling, and on a rough k-mesh, the gap is about 2.5 eV.", "The anisotropy is for 0 K, and includes the dipolar energy. We haven't tested the orbital moments against measurements.", "The remaining notes are on the crystal's structure and ground state.", "In our tests on five chlorides and bromides, the gap in r²SCAN with a U was up to 1.5 eV too narrow.", "r²SCAN+U+rVV10 can choose the wrong magnetic order, or give one to a crystal that really has none."], "structure": {"cell": {"a": 8.416, "c": 20.736}, "sites": [["Mn", "3a", 0, 0, 0], ["Ge", "9e", 0.5, 0, 0], ["I", "6c", 0, 0, 0.2487], ["I", "18h", 0.163, 0.837, 0.0825]], "relaxed_in": "r²SCAN+U+rVV10 (U = 1.7 eV on Mn)", "starting_structure": "a calculated one from the Alexandria database"}, "values": {"anisotropy_constant_MJ_per_m3": 0.0092, "anisotropy_energy_meV_per_magnetic_atom": 0.024, "easy_axis": "[110]", "hard_axis": "[4 −4 3]", "direction_is_clear_of_the_known_error": false, "orbital_moments_μB": {"spins along [110]": {"Mn": 0.03}, "spins along [3 −3 −2]": {"Mn": 0.03}}}, "ground_state": {"method": "r²SCAN+U+rVV10", "program": "dft", "energy_above_hull_meV_per_atom": 3, "magnetic_order": "antiferromagnetic"}, "notes_on_the_results": {"notes": ["In the calculated order, spins are opposed in 2/3 of the Mn–Mn pairs at 8.42 Å and in 2/3 at 8.45 Å. The real crystal's pattern can be another.", "The easiest direction comes out as [110]. Spins along [3 −3 −2] cost 0.0243 meV per magnetic atom more, and along [4 −4 3], the hardest, 0.0726. The barrier between the first two is K = 0.0092 MJ/m³, to within about 0.0007 from the k-points and their smearing. K is less than semilocal functionals usually miss by in an insulator, so which direction is easier isn't settled.", "In meV per magnetic atom, the energy along [3 −3 −2] less that along [110] is made of +0.0238 from spin–orbit coupling in second variation and +0.0006 from the dipolar fields between the atoms (without a sample's shape). Half the change in each element's spin–orbit energy is Mn −0.0056, Ge −0.0015, I +0.0301. That splits what two elements cause together equally between them, and would add up to the first part if second order were exact.", "Orbital moments are means over a site's atoms, projected on orthogonalised (Löwdin) atomic orbitals, in second variation, and positive where parallel to the atom's spin.", "The dipolar part is summed over the spin density of the run without spin–orbit coupling. It leaves out each atom's field on itself, taking an atom to be all the points that lie nearest to it.", "In its projected form, r²SCAN sees the spin density only along the direction that is being tested, so a tilt of the spins away from that direction has no exchange field.", "The finest k-mesh has 96 points, with a smearing of 0.05 eV. The directions are compared by their free energies at that smearing. The PAW data and the cutoff, of 528 eV, are the defaults of the DFT code.", "The remaining notes are on the crystal's structure and ground state.", "The crystal's relaxation began in space group C2/m with 12 atoms in the primitive cell, and ended within 0.03 Å of the higher symmetry of space group R-3m.", "The spins lie 8.4 Å or more apart and hardly couple, so they would be paramagnetic at all but the lowest temperatures."]}, "run_times": {"this_property": ["r²SCAN single point (24 atoms, 12 k-points, spin-polarised): 10 s on 16 vCPUs (Intel Xeon).", "NumPy and SciPy, dipolar sum over the spin density: 9 s on 16 vCPUs (Intel Xeon).", "r²SCAN single point with force-theorem magnetic anisotropy, continued from the converged state, 2 runs (24 atoms, 12 k-points, spin-polarised): 41 s and 1.7 min (96-point k-mesh for the non-self-consistent bands) on 16 vCPUs (Intel Xeon).", "Together these used 43 vCPU-minutes."]}}